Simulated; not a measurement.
{"formula": "Fe3Ni3Pt2", "space_group": "Pmmm", "property": "magnetocrystalline anisotropy and orbital moments", "method": {"name": "r²SCAN with spin–orbit coupling, in the projected form, by second variation, summed by tetrahedra", "program": "dft", "known_error": "On 20 ferromagnetic metals in our tests, given their measured structures and orders, it had the measured easy direction for 16 and the anisotropy constant within a factor of two for 10, but another order can reverse its sign. r²SCAN has no unique form for spins that can tilt. On 60 random magnets with small cells, in the DFT code but with smearing, older PAW data and coarser k-meshes, the spin–orbit part in its multicollinear form, which we trust less, differed from the projected form's by a median of 21%, and had the other sign for 6. In the projected form, second variation came within 10% of self-consistent runs for 56 of the 58 of those that had both."}, "notes": ["The anisotropy field is 2K/M, the magnetic hardness is √(K/μ₀M²), and the bound on the energy product is for a coercivity as large as that field.", "With so heavy an element, second variation can be a third off a self-consistent result.", "The anisotropy is for 0 K, and includes the dipolar energy. We haven't tested the orbital moments against measurements.", "An element's sites are numbered as they come in the structure.", "The remaining notes are on the crystal's structure and ground state.", "r²SCAN puts the magnetic metals Cr, Fe and Co too low in energy beside many of their compounds, so one that has been made can seem unstable, most of all where that element is among its competing phases.", "r²SCAN can give a metal moments that are too large, or that the real one lacks, and can choose the wrong order."], "structure": {"cell": {"a": 3.665, "b": 3.678, "c": 7.381}, "sites": [["Fe", "1a", 0, 0, 0], ["Fe", "1c", 0, 0, 0.5], ["Fe", "1f", 0.5, 0.5, 0], ["Ni", "1h", 0.5, 0.5, 0.5], ["Ni", "2s", 0.5, 0, 0.2553], ["Pt", "2r", 0, 0.5, 0.2527]], "relaxed_in": "r²SCAN", "starting_structure": "a calculated one from the Alexandria database"}, "values": {"anisotropy_constant_MJ_per_m3": 2.98, "anisotropy_energy_meV_per_magnetic_atom": 0.31, "easy_axis": "c", "hard_axis": "b", "direction_is_clear_of_the_k_point_error": true, "anisotropy_field_T": 5.2, "magnetic_hardness_parameter": 1.35, "bound_on_the_energy_product_kJ_per_m3": 410, "spin_magnetisation_T": 1.44, "orbital_moments_μB": {"spins along c": {"Fe1": 0.065, "Fe2": 0.067, "Fe3": 0.066, "Ni1": 0.054, "Ni2": 0.019, "Pt": 0.092}, "spins along a": {"Fe1": 0.066, "Fe2": 0.073, "Fe3": 0.058, "Ni1": 0.051, "Ni2": 0.045, "Pt": 0.086}}}, "ground_state": {"method": "r²SCAN", "program": "dft", "energy_above_hull_meV_per_atom": 2, "magnetic_order": "ferromagnetic"}, "notes_on_the_results": {"notes": ["Spin–orbit coupling is added to the collinear state by second variation. In r²SCAN the spin moments within atomic spheres are Fe1 3.15, Fe2 3.29, Fe3 3.11, Ni1 0.88, Ni2 0.86, Pt 0.37 μB. The magnetic atoms are taken to be those of Fe1, Fe2, Fe3, Ni1 and Ni2.", "The easiest direction is c. Spins along a cost 0.308 meV per magnetic atom more, and along b, the hardest, 0.669. The barrier between the first two is K = 2.98 MJ/m³, to within about 0.15 from the k-points and how they are summed.", "In meV per magnetic atom, the energy along a less that along c is made of +0.321 from spin–orbit coupling in second variation with smearing, +0.007 from removing the smearing and −0.020 from the dipolar fields between the atoms (without a sample's shape). Half the change in each element's spin–orbit energy is Fe −0.130, Ni −0.057, Pt +0.472. That splits what two elements cause together equally between them, and would add up to the first part if second order were exact.", "Orbital moments are means over a site's atoms, projected on orthogonalised (Löwdin) atomic orbitals, in second variation, and positive where parallel to the atom's spin.", "The dipolar part is summed over the spin density of the run without spin–orbit coupling. It leaves out each atom's field on itself, taking an atom to be all the points that lie nearest to it. With touching spheres as the atoms, it would be −0.019 meV per magnetic atom, in place of −0.020.", "In its projected form, r²SCAN sees the spin density only along the direction that is being tested, so a tilt of the spins away from that direction has no exchange field.", "The finest k-mesh has 3,920 points. The directions' energies are summed on it by tetrahedra, which have no smearing but converge more slowly with the k-mesh. The density, the spin and orbital moments and the elements' shares have a Gaussian smearing of 0.1 eV. The PAW data and the cutoff, of 627 eV, are the defaults of the DFT code."]}, "run_times": {"this_property": ["r²SCAN single point (8 atoms, 490 k-points, spin-polarised): 22 s on 8 vCPUs (Intel Xeon).", "NumPy and SciPy, dipolar sum over the spin density: 2 s on 8 vCPUs (Intel Xeon).", "r²SCAN single point with force-theorem magnetic anisotropy, continued from the converged state (8 atoms, 490 k-points, 3,920-point k-mesh for the non-self-consistent bands, spin-polarised): 3.3 min on 8 vCPUs (Intel Xeon).", "Together these used 30 vCPU-minutes."]}}